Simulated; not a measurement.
{"formula": "CrCo2Ni5", "space_group": "Pbam", "property": "a calculation that gave no result", "of": {"calculation": "magnetocrystalline anisotropy", "settings": {"functional": "r2SCAN", "self-consistent": false}}, "method": {"name": "magnetocrystalline anisotropy, for the crystal as relaxed in r²SCAN", "program": "dft"}, "notes": ["The remaining notes are on the crystal's structure and ground state.", "r²SCAN puts the magnetic metals Cr, Fe and Co too low in energy beside many of their compounds, so one that has been made can seem unstable, most of all where that element is among its competing phases.", "r²SCAN can give a metal moments that are too large, or that the real one lacks, and can choose the wrong order."], "structure": {"cell": {"a": 5.056, "b": 10.112, "c": 3.414}, "sites": [["Cr", "2a", 0, 0, 0], ["Co", "4h", 0.2571, 0.1278, 0.5], ["Ni", "2c", 0, 0.5, 0], ["Ni", "4g", -0.0033, 0.7513, 0], ["Ni", "4h", 0.2478, 0.3746, 0.5]], "relaxed_in": "r²SCAN", "starting_structure": "a calculated one from the Alexandria database"}, "ground_state": {"method": "r²SCAN", "program": "dft", "energy_above_hull_meV_per_atom": 92, "magnetic_order": "ferrimagnetic"}, "notes_on_the_results": {"notes": ["The anisotropy is not settled, since the spins' response to spin–orbit coupling comes out unstable. An unstable response may be the method's fault, or the calculated collinear order may be no minimum."]}, "run_times": {"this_calculation": ["r²SCAN single point with force-theorem magnetic anisotropy, stopped by an error, 3 runs (16 atoms, 216 k-points, spin-polarised): 56 s to 4.2 min each on 16 vCPUs, summing to 6.1 min."]}}